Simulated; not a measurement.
{"formula": "CsPbCdCl5", "space_group": "C2/c", "property": "orbital make-up of the electronic states", "method": {"name": "r²SCAN+rVV10, with Löwdin's projections of the states", "program": "our DFT code", "known_error": "In our tests on 61 crystals, our DFT code and VASP agreed within 0.05 eV on a centre and 1 point on a share nine times in ten, but another choice of orbitals often changes a share by 10 to 60% of itself, and typically moves a centre by 0.1 eV, or by 0.3 for an early metal's d and 0.7 for a metal's p."}, "notes": ["Our DFT code projects the states on free atoms' orbitals, made orthogonal by Löwdin's method, and our own script averages over energy, so counts and shares are approximate.", "A shell's centre is the mean energy of the middle 80% of its filled states, over all its element's atoms, and its marks are the means around their 10% and 90% points. Its count includes its share of the bonds, so a formally empty shell has one too.", "In our tests against measurement (in arXiv:1505.05245 and arXiv:2007.11150), r²SCAN put the d states of Zn and Cd 1.6 to 3.2 eV too high.", "Energies are from the valence-band top, and states are counted down to −17 eV. A shell may have gaps between its marks, so its centre is a mean and needn't be a level. Weight in a distant band can pull a mark far out, and the centre too.", "The shares of the highest filled and the lowest empty state are means over any states that are degenerate with them. Those within 0.3 eV can differ, since a flatter band nearby can outweigh that state.", "The empty d shell of Cs isn't projected on, so the other atoms' shares take in part of that weight.", "These states are calculated without spin–orbit coupling, which would split Cs 5p and Pb 6p.", "The remaining notes are on the crystal's structure and ground state.", "Without spin–orbit coupling, the gap in r²SCAN+rVV10 of a halide of Tl or Pb is typically about 10% too narrow.", "With spin–orbit coupling a gap in r²SCAN+rVV10 is usually too narrow, so it needn't be nearer the real one than the gap without."], "caution": "Some of these results are doubtful; see the notes after them.", "structure": {"cell": {"a": 9.215, "b": 12.842, "c": 10.023, "beta": 112.38}, "sites": [["Cs", "4e", 0, 0.3528, 0.25], ["Pb", "4a", 0, 0, 0], ["Cd", "4e", 0, 0.6859, 0.25], ["Cl", "4e", 0, 0.0927, 0.25], ["Cl", "8f", 0.1139, 0.2084, 0.6085], ["Cl", "8f", 0.1806, 0.4255, 0.9483]], "relaxed_in": "r²SCAN+rVV10", "starting_structure": "a calculated one from the Alexandria database"}, "values": {"filled_shells": {"Cs 5p": {"electrons_per_atom": 6.0, "centre_eV": -6.59, "lower_mark_eV": -6.7, "upper_mark_eV": -6.3}, "Pb 6s": {"electrons_per_atom": 2.0, "centre_eV": -5.94, "lower_mark_eV": -8.2, "upper_mark_eV": -0.4}, "Pb 6p": {"electrons_per_atom": 1.2, "centre_eV": null, "lower_mark_eV": null, "upper_mark_eV": -2.0}, "Cd 4d": {"electrons_per_atom": 10.0, "centre_eV": -7.39, "lower_mark_eV": -7.5, "upper_mark_eV": -6.7}, "Cl 3p": {"electrons_per_atom": 5.6, "centre_eV": -1.91, "lower_mark_eV": -3.6, "upper_mark_eV": -1.1}}, "shares_within_0.3_eV_of_the_valence_band_top_percent": {"Cl 3p": 76, "Pb 6s": 22, "Pb 6p": 1, "the rest": 2}, "shares_within_0.3_eV_of_the_conduction_band_bottom_percent": {"Pb 6p": 39, "Cl 3p": 13, "the rest": 47}, "shares_of_the_highest_filled_state_percent": {"Cl 3p": 76, "Pb 6s": 23, "the rest": 1}, "shares_of_the_lowest_empty_state_percent": {"Pb 6p": 46, "Cl 3p": 9, "the rest": 44}}, "ground_state": {"method": "r²SCAN+rVV10", "program": "our DFT code", "energy_above_hull_meV_per_atom": 95, "magnetic_order": "none"}, "notes_on_the_results": {"notes": ["Part of Pb 6p lies far down, among the s bands, which pull its lower mark down to −14.3 eV, and can pull its centre too, which comes out at −4.62 eV, so neither is given as a value.", "The highest energy at which Cs 5p holds most of the states is −6.47 eV, with no empty range between that and the next filled states.", "The rest of the states lies in shells that aren't named, such as most elements' outer s, or in no orbital, as between the atoms. At the conduction-band bottom it is so large that the named shells are a poor description. Most metals' empty p shells aren't projected on, so their neighbours' counts and shares take in part of that weight."]}, "run_times": {"this_property": ["Our DFT code, r²SCAN+rVV10 single point with density of states (16 atoms, 48 k-points, 384-point k-mesh for the density of states): 23 s on 16 vCPUs (AMD EPYC)."]}}